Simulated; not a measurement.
{"film": "amorphous In–Ga–Zn oxide (In:Ga:Zn = 3:2:1)", "defect": "an oxygen vacancy", "method": "Plane-wave PAW DFT in VASP 6.6.1, with the potentials In_d, Ga_d_GW, Zn, O and H, at 450 eV, in a periodic amorphous cell of about 72 metal atoms, made self-consistent at the one k-point (¼, ¼, ¼). Each run begins with a rough one in PBEsol, which in a charged cell gives a BRMIX warning, as it starts from neutral atoms. Every run is a single point at a structure that r²SCAN relaxed in our DFT code, in a cell that a learned potential had quenched. A defect's structure is a minimum from a search about one site. It needn't be the lowest there, nor its charge the stable one. The cell has one defect for about 100 O, and a uniform background cancels any charge. Its O are matched to the perfect film's by the least movement, which also names any vacant site, and a distance from the defect is from the nearest of that site and its H. The O K edge is the absorption of X-rays by one O's 1s electron, in the dipole approximation, as the mean of three polarisations. The cell is made self-consistent, without spin, with a whole 1s electron or half of one taken from that O and from the cell, in the meta-GGA r²SCAN or LAK. With that density held, the empty levels are found at four special k-points. A line's energy is its level, plus the cost in total energy of the whole hole in the same functional, plus one constant for each method, which puts crystalline ZnO's highest peak at 537.6 eV, the median of seven published spectra, which span 1.1 eV. Lines are Gaussians, 1 eV wide at half height, and there are no vibrations or excitations of a second electron. Everything is for 528 to 548 eV. The edge is where the cross-section first reaches 0.25 Mb, the mean energy is weighted by it, and a peak is a maximum that stands out by 3% of the highest. An initial-state shift is the depth of r²SCAN's 1s level with no hole, less the mean in the perfect cell. For that, the levels of the half of the atoms that lie furthest from the defect are aligned with the perfect cell's. The O is the hydroxyl's, or at a vacancy the one within 4 Å whose level the vacancy changes most, up or down. It's compared with the O at the same site of the perfect film. A film's spectrum would be the mean over all its O. The initial-state shifts aren't corrected for the charged defect's periodic images or background. In, Ga and Zn count as bonded to O within 2.65, 2.35 and 2.5 Å, and to H within 2.45, 2.2 and 2.25, and H to O within 1.3.", "film's_making": "The film is modelled by 8 cubic, periodic and stoichiometric cells of 174 atoms, with no surface and no hydrogen of their own. A learned potential cooled each from a melt, at 10 K/ps from 1,900 to 700 K, at no pressure. r²SCAN relaxed the cells to zero pressure, though a cube keeps a shear stress of about 1 GPa, and aged them: it put a vacancy (neutral, and +2) or a proton at each O, or a hydride beside each metal atom, relaxed, undid that and relaxed again, and kept any form that was over 0.04 eV lower with no O–O or metal–metal bond. A wider search can still find lower ones. A sputtered or ALD film isn't made so, and its structure may differ.", "known_errors": "At three sites in r²SCAN with a whole hole, a 3×3×3 mesh in place of the four k-points changed the cross-section by 1% on average, and moved the edge and peaks by at most 0.1 eV, though a faint peak can come or go. No larger cell was tried, and no second code has repeated a spectrum.", "lab_check": "Six measured peaks of crystalline β-Ga₂O₃, In₂O₃ and Mg(OH)₂ were compared with our nearest ones. On the scale that we had fixed beforehand, from the highest peaks of ZnO and MgO, r²SCAN's with a whole hole were 1.0 eV off on average, or 30% of the peaks' spacing, which misses our bar of 15%. That matched different peaks of MgO, so after seeing the spectra we set the scale here on ZnO alone. On it the miss is 0.5 eV (15%) with a whole hole in either functional, which is no fresh test. Half a hole does as well on the oxides, but gives no separate first peak in the hydroxide. The heights weren't checked, and we found no measured spectrum of a film like these or of a defect.", "series": "O K edges: oxygen vacancies in amorphous In–Ga–Zn oxide (In:Ga:Zn = 3:2:1)", "cell": {"name": "cell 5, site 117", "atoms_with_no_defect": "In36 Ga24 Zn12 O102", "side_Å": 12.98, "film's_density_g/cm³": 6.15}, "charge": "+2", "metals_about_the_vacant_site_in_the_perfect_film": "In2GaZn", "atoms_within_4_Å_of_the_defect_or_described_below,_by_their_numbers_in_this_cell,_xyz_in_Å": "the vacant site: 0.00 0.00 0.00; O 101: -0.31 1.39 0.49; O 113: 0.84 -1.22 0.38; Ga 47: -0.65 -1.87 -0.48; In 0: -0.75 -0.27 1.96; Zn 70: -1.53 1.15 -1.01; In 35: 1.82 1.08 0.54; O 83: -1.58 -0.66 -1.79; O 85: -1.86 -1.70 0.90; O 76: 1.17 0.09 2.68; O 105: 0.87 0.31 -3.19; In 5: 2.17 -1.70 2.02; O 147: 3.46 -0.24 0.91; Ga 43: -0.76 -0.48 -3.52; O 102: -2.51 0.87 2.50; O 145: 2.77 2.13 -1.10; O 133: -1.25 2.34 -2.55; In 34: -2.06 2.70 1.47; O 171: -3.02 2.16 -0.27; O 91: -0.95 -3.47 -1.23; O 162: 1.94 2.66 2.07; O 172: 1.54 -2.67 -2.40; Ga 37: 2.10 -1.10 -3.20", "O": "atom 83", "is": "the most changed O within 4 Å", "neighbours_(and_how_many_O_each_metal_has)": "Ga at 1.93 Å (4 O), Zn at 1.97 Å (4 O), Ga at 2.00 Å (4 O), In at 2.21 Å (5 O)", "from_the_defect_Å": 2.47, "in_the_perfect_film": "Ga at 1.89 Å (4 O), Zn at 2.05 Å (5 O), Ga at 2.08 Å (5 O), In at 2.14 Å (5 O)", "moved_from_there_Å": 0.19, "initial-state_shift_in_r²SCAN_eV": 1.27, "of_which_the_change_from_the_perfect_film_eV": 0.85, "absorption_in_the_perfect_film": {"cross-section_in_Mb_at_every_0.5_eV_from_528_eV": {"r²SCAN, whole hole": "0.00 0.00 0.00 0.00 0.00 0.00 0.01 0.03 0.07 0.18 0.39 0.67 0.88 1.04 1.01 0.94 0.96 0.87 0.91 1.10 1.12 0.97 0.81 0.70 0.65 0.60 0.50 0.41 0.37 0.39 0.38 0.36 0.32 0.30 0.27 0.23 0.22 0.23 0.26 0.29 0.30", "r²SCAN, half a hole": "0.00 0.00 0.00 0.00 0.00 0.01 0.02 0.05 0.11 0.21 0.36 0.55 0.75 0.88 0.95 0.98 0.92 0.87 1.03 1.25 1.40 1.30 1.04 0.92 0.95 0.90 0.73 0.57 0.53 0.52 0.51 0.46 0.41 0.36 0.32 0.28 0.27 0.28 0.32 0.33 0.32", "LAK, whole hole": "0.00 0.00 0.00 0.00 0.00 0.00 0.01 0.03 0.08 0.19 0.40 0.67 0.86 1.01 0.98 0.90 0.93 0.86 0.90 1.07 1.06 0.93 0.78 0.66 0.61 0.57 0.48 0.40 0.37 0.38 0.38 0.36 0.31 0.29 0.26 0.23 0.22 0.23 0.25 0.29 0.29"}, "peaks_in_eV_(and_Mb)": {"r²SCAN, whole hole": "534.7 (1.06), 537.7 (1.14)", "r²SCAN, half a hole": "535.4 (0.98), 538.0 (1.41)", "LAK, whole hole": "534.7 (1.02), 537.7 (1.09)"}, "edge_eV": {"r²SCAN, whole hole": 532.71, "r²SCAN, half a hole": 532.67, "LAK, whole hole": 532.67}, "mean_energy_eV": {"r²SCAN, whole hole": 538.5, "r²SCAN, half a hole": 538.91, "LAK, whole hole": 538.48}}, "absorption_with_the_defect": {"cross-section_in_Mb_at_every_0.5_eV_from_528_eV": {"r²SCAN, whole hole": "0.00 0.00 0.00 0.00 0.00 0.00 0.00 0.01 0.03 0.10 0.26 0.54 0.82 0.98 1.19 1.45 1.46 1.28 1.09 0.97 0.91 0.73 0.61 0.57 0.50 0.41 0.36 0.33 0.31 0.30 0.31 0.29 0.29 0.30 0.30 0.28 0.26 0.28 0.33 0.36 0.36", "r²SCAN, half a hole": "0.00 0.00 0.00 0.00 0.00 0.00 0.01 0.02 0.07 0.15 0.29 0.46 0.62 0.78 0.96 1.29 1.51 1.52 1.42 1.37 1.24 1.05 0.96 0.84 0.67 0.57 0.50 0.45 0.43 0.41 0.39 0.39 0.38 0.36 0.34 0.30 0.30 0.35 0.38 0.40 0.41", "LAK, whole hole": "0.00 0.00 0.00 0.00 0.00 0.00 0.00 0.01 0.04 0.11 0.28 0.57 0.82 0.96 1.19 1.45 1.44 1.25 1.06 0.91 0.82 0.67 0.58 0.54 0.47 0.39 0.36 0.33 0.30 0.29 0.30 0.29 0.28 0.29 0.29 0.27 0.25 0.28 0.33 0.35 0.35"}, "peaks_in_eV_(and_Mb)": {"r²SCAN, whole hole": "535.7 (1.50)", "r²SCAN, half a hole": "536.3 (1.53)", "LAK, whole hole": "535.7 (1.49)"}, "edge_eV": {"r²SCAN, whole hole": 532.98, "r²SCAN, half a hole": 532.88, "LAK, whole hole": 532.92}, "mean_energy_eV": {"r²SCAN, whole hole": 538.42, "r²SCAN, half a hole": 538.78, "LAK, whole hole": 538.38}}, "change_from_the_perfect_film_eV": {"edge": {"r²SCAN, whole hole": 0.26, "r²SCAN, half a hole": 0.21, "LAK, whole hole": 0.25}, "mean energy": {"r²SCAN, whole hole": -0.08, "r²SCAN, half a hole": -0.13, "LAK, whole hole": -0.11}}, "run_times": ["r²SCAN ground state, with core levels and field gradients, in VASP, 2 runs (173 to 174 atoms): 596 to 616 s each on 16 vCPUs (Intel Xeon).", "r²SCAN single point with a core hole, and its absorption at that density, in VASP, 2 runs (173 to 174 atoms): 2,505 to 2,606 s each on 16 vCPUs (AMD EPYC, Intel Xeon).", "r²SCAN single point with half a core hole, and its absorption at that density, in VASP, 2 runs (173 to 174 atoms): 2,581 to 2,648 s each on 16 vCPUs (AMD EPYC).", "LAK single point with a core hole, and its absorption at that density, in VASP, 2 runs (173 to 174 atoms): 2,592 to 2,882 s each on 16 vCPUs (AMD EPYC).", "LAK ground state, with core levels and field gradients, in VASP, 2 runs (173 to 174 atoms): 942 to 1,084 s each on 16 vCPUs (AMD EPYC)."]}